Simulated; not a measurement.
{"formula": "Na2Ti2As2O", "space_group": "I4/mmm", "property": "sound speeds, the Debye temperature, and rough estimates of the thermal conductivity", "method": {"name": "Christoffel's equation for sound, starting from the crystal as relaxed in BEEF-vdW", "program": "VASP 6.6.1", "run_in": "BEEF-vdW", "by_quantity": ["Debye temperature, longitudinal speed of sound, transverse speed of sound: BEEF-vdW, from the elastic constants"], "in_general": "The elastic constants, from strained cells in the ground state's own method, give the speeds and the Debye temperature. Cahill's model gives the conductivity of a glass, and Slack's formula a rough one for the crystal, with no scattering calculated and the anharmonicity guessed from Poisson's ratio. In our test on 51 measured crystals, with r²SCAN's elastic constants, Slack's was typically off by a factor of 2.6, either way. The ground state's own program gives the stresses. Our own scripts fit the elastic constants to them, and apply the published formulas."}, "structure": {"cell": {"a": 4.094, "c": 15.35}, "sites": [["Na", "4e", 0, 0, 0.1809], ["Ti", "4c", 0, 0.5, 0], ["As", "4e", 0, 0, 0.3817], ["O", "2a", 0, 0, 0]], "relaxed_in": "BEEF-vdW", "starting_structure": "a calculated one from the Materials Project"}, "values": {"longitudinal_sound_speed_of_a_polycrystal_in_km/s": 5.31, "shear_sound_speed_of_a_polycrystal_in_km/s": 3.05, "Debye_mean_of_the_sound_speeds_in_km/s": 3.3, "highest_sound_speed_in_any_direction_in_km/s": 6.61, "lowest_sound_speed_in_any_direction_in_km/s": 2.54, "acoustic_impedance_of_a_polycrystal_in_MRayl": 21.1, "Debye_temperature_from_the_elastic_constants_in_K": 373, "least_lattice_thermal_conductivity_at_300_K_by_Cahill's_model_in_W/(m_K)": 0.82, "lattice_thermal_conductivity_at_300_K_by_Slack's_formula_in_W/(m_K)": 7.6}, "notes_on_the_results": {"notes": ["Sound, from the elastic constants by VASP's BEEF-vdW: in a polycrystal 5.31 km/s lengthwise and 3.05 in shear, from a bulk modulus of 62.8 GPa, a shear modulus of 36.9 GPa and a density of 3.97 g/cm³. Its acoustic impedance is 21.1 MRayl.", "The three waves' speeds in km/s are 6.03, 4.04 and 2.54 along a; 4.49, 2.54 and 2.54 along c. Over all directions they range from 2.54 to 6.61.", "Debye temperature: 373 K, from a mean speed of 3.30 km/s, which is over the single crystal's directions and weights the slowest waves most.", "Cahill's model gives 0.82 W/(m K) at 300 K for the conductivity that its lattice would have as a glass, which is roughly the least that it could have.", "Slack's formula gives 7.6 W/(m K) at 300 K, for 7 atoms in the primitive cell and a Grüneisen parameter of 1.52, which is only guessed from Poisson's ratio, 0.25. No scattering of phonons was calculated."]}, "run_times": {"this_calculation": ["The learned potential PET-OMat, finite-difference Hessian to precondition DFT's relaxation, 9 runs (28 atoms): 11 to 16 s each on 4 vCPUs (AMD EPYC), summing to 2.1 min.", "VASP, BEEF-vdW relaxation in a fixed cell for the elastic constants, 9 runs (28 atoms, 6×6×6 k-mesh, spin-polarised): from 67 min (3 steps) to 5.2 h (6 steps) on 32 vCPUs, summing to 27 h.", "VASP, BEEF-vdW single point for the elastic constants (28 atoms, 6×6×6 k-mesh, spin-polarised): 66 min on 32 vCPUs (AMD EPYC).", "Together these used 885 vCPU-hours."]}}